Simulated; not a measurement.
{"material": "NbGe2", "space_group": "P6_222 (180)", "method": "Plane-wave PAW DFT in our DFT code, on a perfect, fully ordered crystal, which may really be disordered, or stable only at another pressure or temperature. The main method, r²SCAN, relaxed it at 0 K within its space group, and searched its primitive cell for a lower electronic or magnetic state. Its Fermi surface is in r²SCAN, PBEsol, LAK (the meta-GGA of Lebeda, Aschebrock and Kümmel), HSE06 and r²SCAN with spin–orbit coupling, all from that structure and any moments, with no further search. Spin–orbit coupling is left out unless it's named. The interpolated bands were cut into sheets at a row of energies, for a thermal mean at 295 K, and Chambers's formula was summed over the electrons' semiclassical orbits on them, without magnetic breakdown. Except in any section on phonons, the scattering isn't calculated. Every state is assumed to have either the same mean free path λ or the same relaxation time, whose size then cancels from the weak-field Hall coefficient.", "definitions": "The Hall tensor R is that of E = (R B) × J, and is negative for electrons. Its mean is a third of its trace. The Hall density is 1/|eR|, from that mean, and counts the carriers only for a single round pocket. ρλ is the resistivity times an equal path, and its mean is that of the mean conductivity. The Hall mobility is the size of the mean R over the mean resistivity, so in an anisotropic metal it mixes directions. It's left out where the anisotropy is extreme, or puts it above the mobility for every choice of axes. The ballistic conductance is per area of the named plane. x lies along a, y in the plane of a and b, and z at right angles to both.", "tests": "Our tests, as shares of a Hall tensor's largest component (or of 0.5e-10 m³/C, if that is more), for assumed scattering: in the main method, finer meshes and sheets moved about 4,000 metals' tensors at 0 K by a median 0.3%, about one in 100 by over 10%, and the worst by 56%. Our own sum over the triangles stands in for the orbits where the usual sheets failed, where ρλ differs over tenfold between directions, or where the tensors at 0 and 295 K lie very far apart. In PBEsol, VASP with BoltzTraP2 repeated 131 cells of up to 8 atoms within a median 2.5% for equal paths and 5% for equal times, though a tenth were over about 20% off, and the worst 73%. The finer settings moved the mean transverse magnetoresistance at 100 T nm by a median 0.3% of itself and up to 20%, where it's over 0.001%. HSE06's k-mesh is twice as coarse as the others', and neither it nor the phonons' meshes were tested.", "lab_check": "Our Hall coefficients missed their lab check, which was fixed beforehand for equal paths. In 15 nonmagnetic compounds at room temperature, two of them silicides and none an aluminide, the main method's differed from the measured ones by a median 59%, with one sign wrong, and 5 of 14 elements' signs were wrong too. For equal times the compounds' differed by 57%, with no sign wrong. With the phonons' own scattering they differed by 39%, with no sign wrong, in the 14 that gave a value. Most of the measurements are of films or were read off figures, and three doubtful ones were left out. Other studies of three of our worst misses, which we looked for only afterwards, differ from those used by up to tenfold and lie nearer to ours, so these figures may overstate our errors up to twofold.", "series": ["The Ge–Nb system: Hall coefficients"], "with_the_phonons'_scattering": "Its phonons weren't calculated, so its stability is unchecked too.", "Hall_coefficient_at_295_K_for_assumed_scattering_1e-10_m3_C": {"r²SCAN": {"equal_mean_free_paths": {"field along a": 2.99, "field along c": 1.85, "mean": 2.61}, "equal_relaxation_times": {"field along a": 1.72, "field along c": 0.706, "mean": 1.38}}, "PBEsol": {"equal_mean_free_paths": {"field along a": 3.11, "field along c": 0.829, "mean": 2.35}, "equal_relaxation_times": {"field along a": 1.86, "field along c": -0.231, "mean": 1.17}}, "LAK": {"equal_mean_free_paths": {"field along a": 2.42, "field along c": 2.09, "mean": 2.31}, "equal_relaxation_times": {"field along a": 1.22, "field along c": 1.71, "mean": 1.38}}, "HSE06": {"equal_mean_free_paths": {"field along a": 2.42, "field along c": 2.42, "mean": 2.42}, "equal_relaxation_times": {"field along a": 1.33, "field along c": 1.33, "mean": 1.33}}, "r²SCAN with spin–orbit coupling": {"equal_mean_free_paths": {"field along a": 3.05, "field along c": 1.68, "mean": 2.59}, "equal_relaxation_times": {"field along a": 1.69, "field along c": 0.598, "mean": 1.32}}}, "its_mean_for_equal_paths": {"sign": "All 5 methods with a value have it positive, though they share that assumption.", "range_across_methods_1e-10_m3_C": 0.3, "as_percent_of_their_mean_size": 12.0}, "from_that_mean": {"r²SCAN": {"sign": "as of holes", "Hall_density_1e22_per_cm3": 2.39, "Hall_density_per_atom": 0.386, "Hall_mobility_for_each_nm_of_path_cm2_V_s": 1.47}, "PBEsol": {"sign": "as of holes", "Hall_density_1e22_per_cm3": 2.66, "Hall_density_per_atom": 0.43, "Hall_mobility_for_each_nm_of_path_cm2_V_s": 1.34}, "LAK": {"sign": "as of holes", "Hall_density_1e22_per_cm3": 2.7, "Hall_density_per_atom": 0.436, "Hall_mobility_for_each_nm_of_path_cm2_V_s": 1.26}, "HSE06": {"sign": "as of holes", "Hall_density_1e22_per_cm3": 2.58, "Hall_density_per_atom": 0.417, "Hall_mobility_for_each_nm_of_path_cm2_V_s": 1.35}, "r²SCAN with spin–orbit coupling": {"sign": "as of holes", "Hall_density_1e22_per_cm3": 2.41, "Hall_density_per_atom": 0.389, "Hall_mobility_for_each_nm_of_path_cm2_V_s": 1.45}}, "by_band_in_r²SCAN_for_equal_paths": {"about": "The bands near the Fermi level, upwards in energy, but for those with next to no part. Two that a screw axis sticks together on a face of the zone count as one.", "bands": [{"percent_of_the_conductivity": 21.1, "part_of_the_mean_Hall_coefficient_1e-10_m3_C": 2.25}, {"percent_of_the_conductivity": 78.6, "part_of_the_mean_Hall_coefficient_1e-10_m3_C": 0.463}, {"percent_of_the_conductivity": 0.2, "part_of_the_mean_Hall_coefficient_1e-10_m3_C": -0.096}]}, "magnetoresistance": {"about": "The rise of the resistivity in a field, in % and to no finer than 0.001, for equal paths. It depends only on the field times the path. A mean is over fields and currents along x, y and z. These values have no lab check.", "transverse_mean": {"r²SCAN": {"100 T nm": 1.3, "1000 T nm": 40.0}, "PBEsol": {"100 T nm": 1.3, "1000 T nm": 41.0}, "LAK": {"100 T nm": 1.2, "1000 T nm": 39.0}, "HSE06": {"100 T nm": 1.2, "1000 T nm": 40.0}, "r²SCAN with spin–orbit coupling": {"100 T nm": 1.3, "1000 T nm": 40.0}}, "longitudinal_mean": {"r²SCAN": {"100 T nm": 0.63, "1000 T nm": 19.0}, "PBEsol": {"100 T nm": 0.62, "1000 T nm": 19.0}, "LAK": {"100 T nm": 0.62, "1000 T nm": 19.0}, "HSE06": {"100 T nm": 0.64, "1000 T nm": 18.0}, "r²SCAN with spin–orbit coupling": {"100 T nm": 0.63, "1000 T nm": 18.0}}, "in_r²SCAN_at_100_T_nm": {"field along x": {"current along x": 0.71, "current along y": 1.2, "current along z": 1.1}, "field along y": {"current along x": 1.2, "current along y": 0.7, "current along z": 1.1}, "field along z": {"current along x": 1.5, "current along y": 1.5, "current along z": 0.5}}}, "Fermi_surface": {"r²SCAN": {"rho_lambda_1e-16_ohm_m2": {"along a": 17.5, "along c": 18.4, "mean": 17.8}, "mean_speed_1e5_m_s": 4.26, "ballistic_conductance_1e15_S_m2": {"(0001)": 0.4, "(10-10)": 0.409, "(11-20)": 0.421, "(10-11)": 0.429}}, "PBEsol": {"rho_lambda_1e-16_ohm_m2": {"along a": 17.2, "along c": 18.2, "mean": 17.5}, "mean_speed_1e5_m_s": 4.03, "ballistic_conductance_1e15_S_m2": {"(0001)": 0.405, "(10-10)": 0.415, "(11-20)": 0.428, "(10-11)": 0.434}}, "LAK": {"rho_lambda_1e-16_ohm_m2": {"along a": 18.2, "along c": 18.7, "mean": 18.3}, "mean_speed_1e5_m_s": 4.27, "ballistic_conductance_1e15_S_m2": {"(0001)": 0.39, "(10-10)": 0.392, "(11-20)": 0.404, "(10-11)": 0.416}}, "HSE06": {"rho_lambda_1e-16_ohm_m2": {"along a": 17.9, "along c": 18.1, "mean": 17.9}, "mean_speed_1e5_m_s": 4.77, "ballistic_conductance_1e15_S_m2": {"(0001)": 0.401, "(10-10)": 0.4, "(11-20)": 0.413, "(10-11)": 0.425}}, "r²SCAN with spin–orbit coupling": {"rho_lambda_1e-16_ohm_m2": {"along a": 17.5, "along c": 18.7, "mean": 17.9}, "mean_speed_1e5_m_s": 4.26, "ballistic_conductance_1e15_S_m2": {"(0001)": 0.395, "(10-10)": 0.407, "(11-20)": 0.419, "(10-11)": 0.426}}}, "at_0_K": {"Hall_coefficient_1e-10_m3_C": {"r²SCAN": {"equal_mean_free_paths": {"field along a": 3.78, "field along c": 1.82, "mean": 3.12}, "equal_relaxation_times": {"field along a": 1.99, "field along c": 0.944, "mean": 1.64}}}, "largest_change_of_a_component_with_finer_meshes_and_sheets_in_r²SCAN": {"equal_mean_free_paths": {"1e-10_m3_C": 0.015, "percent_of_the_largest_component": 0.4}, "equal_relaxation_times": {"1e-10_m3_C": 0.013, "percent_of_the_largest_component": 0.7}}}, "copper_calculated_likewise": {"Hall_coefficient_at_295_K_1e-10_m3_C": {"with_the_phonons'_scattering": {"r²SCAN": -0.399, "PBEsol": -0.389, "RPBE": -0.477}, "equal_mean_free_paths": {"r²SCAN": -0.357, "PBEsol": -0.358, "LAK": -0.35, "HSE06": -0.375}, "equal_relaxation_times": {"r²SCAN": -0.452, "PBEsol": -0.453, "LAK": -0.444, "HSE06": -0.472}}, "transverse_magnetoresistance_at_100_T_nm_percent": {"r²SCAN": 0.027, "PBEsol": 0.027, "LAK": 0.027, "HSE06": 0.028}}, "structure_in_r²SCAN": {"conventional_cell": {"lengths_A": [4.9784, 4.9784, 6.7769], "angles_deg": [90.0, 90.0, 120.0]}, "primitive_vectors_A": [[4.9784, 0.0, 0.0], [-2.4892, 4.3114, 0.0], [0.0, 0.0, 6.7769]], "fractional_sites": [["Nb", 0.5, 0.0, 0.0], ["Nb", 0.0, 0.5, 0.6667], ["Nb", 0.5, 0.5, 0.3333], ["Ge", 0.1634, 0.3267, 0.0], ["Ge", 0.6733, 0.8366, 0.6667], ["Ge", 0.1634, 0.8366, 0.3333], ["Ge", 0.8366, 0.6733, 0.0], ["Ge", 0.3267, 0.1634, 0.6667], ["Ge", 0.8366, 0.1634, 0.3333]]}, "run_times": ["r²SCAN relaxation of the crystal, with a search for lower electronic states, in our DFT code (9 atoms): 50 s on 32 vCPUs (AMD EPYC).", "r²SCAN Fermi sheets at 295 K, with their orbits in a magnetic field, in our DFT code (9 atoms): 119 s on 16 vCPUs (Intel Xeon).", "r²SCAN Fermi sheets at 0 K, with their orbits in a magnetic field, in our DFT code, 2 runs (9 atoms): 16 to 68 s each on 16 vCPUs (AMD EPYC, AMD EPYC 9755).", "PBEsol Fermi sheets at 295 K, with their orbits in a magnetic field, in our DFT code (9 atoms): 142 s on 16 vCPUs (Intel Xeon).", "LAK Fermi sheets at 295 K, with their orbits in a magnetic field, in our DFT code (9 atoms): 51 s on 16 vCPUs (AMD EPYC).", "HSE06 Fermi sheets at 295 K, with their orbits in a magnetic field, in our DFT code (9 atoms): 73 s on 16 vCPUs (AMD EPYC).", "r²SCAN with spin–orbit coupling Fermi sheets at 295 K, with their orbits in a magnetic field, in our DFT code (9 atoms): 188 s on 16 vCPUs (AMD EPYC)."]}